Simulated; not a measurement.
{"title": "CCl₄ breaking its C–Cl bond, on bare Co(0001)", "sort": "an etchant's dissociation", "process": "chemical etching, by neutral molecules or atoms in a vacuum, with no ions, light or solvent", "equation": "the surface + CCl₄(g) → CCl₃ (on 2 Co) + Cl (on 3 Co), where the CCl₃ is held only through its Cl, with no bond from its C to the surface", "notation": "A star marks an atom that is bound to the rest of the solid, a dot a dangling bond, and (g) one molecule or atom in the gas.", "surface": "bare Co(0001).", "molecules": ["CCl₄, carbon tetrachloride"], "series": [{"series": "A molecule breaks one of its bonds on a bare surface (the surface: bare Co(0001))", "what_changes": "the etchant", "here": "CCl₄"}, {"series": "A molecule breaks one of its bonds on a bare surface (the etchant: CCl₄)", "what_changes": "the surface and its site", "here": "bare Co(0001)"}], "method": {"slab": "The slab was cut from the bulk crystal, with 4 atomic layers. The lowest 2 are held at the bulk's places. For this record DFT relaxed all but the 32 held atoms of the slab's 64 (Co₆₄), in a periodic cell of 9.85 by 9.85 Å at 120° (0.84 nm²) that is 25 Å high.", "dft": "Plane-wave PAW DFT, with a cutoff of 510 eV (around which the plane waves fade out), a 3×3 mesh of k-points shifted from Γ by 0.5 and 0.5 of a step, Gaussian smearing of 0.2 eV and a dipole correction. Each gas is one molecule in a box, at the same cutoff. Structures were converged on r²SCAN+rVV10's own forces, to 0.03 eV/Å unless a doubt says otherwise, by our optimiser, in which a learned potential only chooses the next point. Each energy is then a single point with a search for lower electronic states, magnetic ones included. That search keeps the metal's magnetic order.", "search": "Paths were searched with the potential PET-OMat (PET-OMat-S 1.0, learned from PBE with spin), with D3(BJ) added. From 2 choices of reacting atoms it relaxed 94 poses with the bonds half made, tried to climb from 18 of them to saddles, and drove the bonds from 10 other starts, and found 10 paths, repeats included. The choices were of these sorts: with only Cl drawn to Co; with Cl drawn to Co and C to Co. One of the lowest paths was then tried in DFT. A lower path, or another reaction altogether, may exist. Any barrier between the gas and the path's start wasn't searched for in DFT. Beside those counts, a second search from 38 new starts, with another learned potential, offered DFT two further paths. The lowest product was sought from poses of the whole gas, and then by 592 relaxations in another learned potential, with the fragments set down at random sites or as in like cases' products. DFT relaxed 4 of the forms that those searches gave. The times that are listed leave out those searches' runs on the potentials.", "zero_point_terms": "They are harmonic, from the vibrations of 6 atoms at and around the reacting bonds, with all the others held."}, "known_errors": ["This sort of step hasn't been checked against measurements. Where 17 saddles from the same search were set against experiments, mostly for small molecules on silicon and metals, r²SCAN+rVV10's energy from the gas was off by 0.38 eV on average (70% of their mean size), and too low in 16. In a related check of 14 measured bonds of H, O, Cl and I atoms to metals, r²SCAN+rVV10 overbound by a mean 12% (28% in the four with a halogen), where RPBE erred by 5%.", "In a random 44 steps with a whole barrier, a harder search from another seed moved that by a mean 0.04 eV (3%), and lowered no highest saddle by over 0.05 eV, but in two it found only a barrier 0.3 or 0.5 eV (5 or 48%) higher. Of eight with a partial or stray path, it lowered one by 1.05 eV (75% of those barriers' mean). Of 11 with no barrier, it gave a saddle in one. ", "Energies are electronic ones, extrapolated to no smearing, with no zero-point, thermal or entropy terms and no spin–orbit coupling. They hold for this slab and coverage, and the slab's size wasn't varied for this case."], "doubts": ["Some of these results are doubtful; see the notes after them."], "reacting_bonds": {"mechanism_searched": "One C–Cl bond parts. The halves were drawn towards open atoms of the surface, but are free to end anywhere, or to part further.", "site_and_mechanism": "with only Cl drawn to Co", "bonds_to_break": ["Cl66–C65"], "pairs_that_the_search_drew_together": ["Co49–Cl66"]}, "outcome": "No barrier was found along this path. DFT followed it downhill to the reacted state. It starts 0.22 eV below the reactants apart, with the gas's nearest atom 3.9 Å from one of the surface's. The gas can also stay whole, as the adsorbed complex, and the barrier from that is unknown. The lowest product found with no other bond of the gas parted is CCl₃ (on 3 Co) + Cl (on 3 Co).", "values": [{"quantity": "barrier from the path's start to its end", "definition": "No saddle was found, in r²SCAN+rVV10. The other methods didn't test that.", "eV": {"r²SCAN+rVV10": 0.0}}, {"quantity": "adsorption energy", "definition": "The energy of the adsorbed complex less that of the reactants apart. It's negative where the gas binds, before it reacts. Only places near the reacting sites were searched.", "eV": {"r²SCAN+rVV10": -0.95, "rev-vdW-DF2": -0.78, "RPBE": 0.57}, "zero_point_term_to_add_eV": {"r²SCAN+rVV10": -0.02}}, {"quantity": "reaction energy", "definition": "The energy of the path's end less that of the reactants apart. It's negative where the step releases energy. The product is the minimum in which this path ends, and may not be the lowest.", "eV": {"r²SCAN+rVV10": -1.79, "rev-vdW-DF2": -1.27, "RPBE": -0.06}, "zero_point_term_to_add_eV": {"r²SCAN+rVV10": -0.02}}, {"quantity": "reaction energy to the lowest product found", "definition": "The energy of the same bond's splitting, to the lowest product of a separate search over sites and conformers, which a learned potential proposed and DFT relaxed. No path to that product was calculated. This case's series take this value. In it C65 is bonded to Cl67, Cl69, Cl68 and Co63; Cl66 is bonded to Co61, Co49 and Co50.", "eV": {"r²SCAN+rVV10": -3.33, "rev-vdW-DF2": -2.93, "RPBE": -1.32}}], "states": {"about": "All of these are r²SCAN+rVV10's, unless a key names another method. An atom's number is its place in the cell, and a bonded neighbour is any atom within about 1.3 times the sum of the covalent radii, which at a saddle can be a mere contact. Energies count from the surface before the step, with any arriving gas far away. Atoms' moments are Hirshfeld's. Where a molecule has no bound empty level, its LUMO is a state of its box. A d band's centre is taken from 10 eV below the Fermi level to 5 eV above. The dipole is the whole cell's, and is positive where its positive end is on top.", "in_order": [{"state": "the surface before the step", "is": "a minimum", "bonded_neighbours_Å": {"Co49": "9 Co at 2.39 to 2.46"}, "bader_charges_e": {"Co49": -0.02}, "moments_muB": {"cell": 114.57, "Co49": 1.8}, "work_function_eV": 5.11, "d_band_centres_from_the_fermi_level_eV": {"Co49": -1.72}, "cell's_moment_by_method_muB": {"r²SCAN+rVV10": 114.6, "rev-vdW-DF2": 106.6, "RPBE": 107.5}, "dipole_e_Å": 0.02}, {"state": "the arriving gas", "is": "a molecule of CCl₄", "lengths_Å": {"Cl66–C65": 1.77}, "bonded_neighbours_Å": {"C65": "Cl67 1.77, Cl68 1.77, Cl66 1.77, Cl69 1.77", "Cl66": "C65 1.77"}, "bader_charges_e": {"C65": 0.54, "Cl66": -0.13}, "homo_lumo_gap_eV": {"r²SCAN+rVV10": 5.31}}, {"state": "the adsorbed complex", "is": "a minimum off the path, the lowest that was found with the gas whole, which may lie at another site", "energy_eV": -0.95, "lengths_Å": {"Cl66–C65": 1.85, "Cl67–Co54": 2.35, "Cl66–Co49": 2.35}, "bonded_neighbours_Å": {"Co49": "Cl66 2.35, 9 Co at 2.43 to 2.53", "Co54": "Cl67 2.35, 9 Co at 2.43 to 2.53", "C65": "Cl68 1.73, Cl69 1.84, Cl66 1.85, Cl67 1.85", "Cl66": "C65 1.85, Co49 2.35", "Cl67": "C65 1.85, Co54 2.35"}, "bader_charges_e": {"Co49": 0.07, "Co54": 0.07, "C65": 0.41, "Cl66": -0.21, "Cl67": -0.21, "sum over the atoms from the gas": -0.33}, "moments_muB": {"cell": 114.52, "Co49": 1.72, "Co54": 1.72, "C65": -0.08, "Cl66": -0.02, "Cl67": -0.02}, "work_function_eV": 4.15, "dipole_e_Å": 0.47, "other_bonds_since_the_reactants": "Co50–Cl69 and Co54–Cl67 formed"}, {"state": "the path's start", "is": "no minimum, but the point from which DFT's free relaxation began, as the potential's search placed it", "energy_eV": -0.22, "lengths_Å": {"Cl66–C65": 1.78, "Co49–Cl66": 3.89}}, {"state": "the path's end", "is": "a minimum", "energy_eV": -1.79, "lengths_Å": {"Cl66–C65": 3.41, "Co49–Cl66": 2.35}, "bonded_neighbours_Å": {"Co49": "Cl66 2.35, 9 Co at 2.39 to 2.51", "C65": "Cl68 1.70, Cl67 1.74, Cl69 1.74", "Cl66": "Co49 2.35, Co50 2.36, Co61 2.36"}, "bader_charges_e": {"Co49": 0.13, "C65": 0.35, "Cl66": -0.58, "sum over the atoms from the gas": -0.69}, "moments_muB": {"cell": 115.8, "Co49": 1.81, "C65": 0.51, "Cl66": 0.1}, "work_function_eV": 4.33, "dipole_e_Å": 0.39, "other_bonds_since_the_reactants": "Co50–Cl66, Co52–Cl67, Co53–Cl69 and Co61–Cl66 formed"}]}, "structures": {"about": "Positions in Å of the reacting groups and the atoms that hold them, with the vacuum along +z. The minima and saddles are r²SCAN+rVV10's. The slab is periodic in its plane, so two bonded atoms may be printed a cell apart.", "the path's start": "Co49 1.23 0.71 11.99; Co50 0.00 2.84 11.99; Co52 2.47 -1.42 11.98; Co53 3.70 0.71 11.99; Co61 -1.23 0.71 11.99; C65 1.13 0.49 17.54; Cl66 0.88 0.98 15.85; Cl67 0.72 -1.22 17.72; Cl68 0.09 1.47 18.60; Cl69 2.82 0.75 17.99", "the path's end": "Co49 1.25 0.70 12.00; Co50 0.00 2.89 12.06; Co52 2.45 -1.44 12.07; Co53 3.71 0.73 12.07; Co61 -1.27 0.69 12.06; C65 2.73 -0.15 15.29; Cl66 0.04 1.40 13.89; Cl67 2.43 -1.67 14.51; Cl68 2.70 -0.13 16.99; Cl69 3.89 0.87 14.50"}, "notes_on_the_results": {"doubts": ["The single point of the path's end has a force of 0.10 eV/Å, where the run that made its structure had 0.01."]}, "run_times": ["search for the step's paths with the learned potential PET-OMat and D3(BJ) (69 atoms): 373 s on 16 vCPUs (Intel Xeon).", "starts for a second search with the learned potential PET-OMat and D3(BJ) (69 atoms): 114 s on 8 vCPUs (Intel Xeon).", "searches for saddles and their ends with a learned potential, and not DFT (69 atoms): 11 s on one shared H100.", "single points on a second search's paths with the learned potential PET-OMat and D3(BJ) (69 atoms): 23 s on 4 vCPUs (Intel Xeon).", "r²SCAN+rVV10 relaxation, with the learned potential PET-OMat choosing the steps, 7 runs (64 to 69 atoms): 328 to 2,285 s each on 16 vCPUs (AMD EPYC, AMD EPYC 9755, Intel Xeon, Intel Xeon 6975P-C).", "r²SCAN+rVV10 single point, with a search for lower electronic states, 9 runs (64 to 69 atoms): 356 to 1,422 s each on 16 vCPUs (AMD EPYC, AMD EPYC 9755, Intel Xeon).", "r²SCAN+rVV10 relaxation of a molecule in the DFT code, with the learned potential PET-MAD choosing the steps (5 atoms): 13 s on 8 vCPUs (AMD EPYC).", "r²SCAN+rVV10 single point of a molecule in the DFT code, with a search for lower electronic states (5 atoms): 16 s on 8 vCPUs (AMD EPYC).", "r²SCAN+rVV10 search for saddles and their ends in the DFT code, with the learned potential PET-OMat choosing the steps (69 atoms): 1,595 s on 16 vCPUs (Intel Xeon).", "rev-vdW-DF2 single point, with a search for lower electronic states, 2 runs (64 to 69 atoms): 130 to 358 s each on 16 vCPUs (AMD EPYC, AMD EPYC 9755).", "RPBE single point, with a search for lower electronic states, 2 runs (64 to 69 atoms): 118 to 218 s each on 16 vCPUs (AMD EPYC, Intel Xeon 6975P-C).", "rev-vdW-DF2 single point of a molecule in the DFT code, with a search for lower electronic states (5 atoms): 15 s on 8 vCPUs (AMD EPYC).", "RPBE single point of a molecule in the DFT code, with a search for lower electronic states (5 atoms): 16 s on 8 vCPUs (Intel Xeon).", "rev-vdW-DF2 single points on 2 structures in the DFT code, with a search for lower electronic states (69 atoms): 369 s on 16 vCPUs (AMD EPYC).", "RPBE single points on 2 structures in the DFT code, with a search for lower electronic states (69 atoms): 691 s on 16 vCPUs (Intel Xeon).", "r²SCAN+rVV10 force constants by finite differences in the DFT code, 3 runs (64 to 69 atoms): 1,355 to 6,675 s each on 16 vCPUs (AMD EPYC, Intel Xeon).", "r²SCAN+rVV10 force constants by finite differences in the DFT code (5 atoms): 65 s on 8 vCPUs (AMD EPYC)."]}